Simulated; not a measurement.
{"material": "amorphous Al₀.₅Hf₀.₅O₁.₅N₀.₁₇ on GaN", "family": "amorphous insulators on GaN and silicon carbide", "design": {"channel": "GaN", "host": "Al", "guest": "Hf", "share": 0.5, "nitrogen": 0.1}, "what": "one periodic stack of amorphous Al₀.₅Hf₀.₅O₁.₅N₀.₁₇ and GaN(0001), with two interfaces", "formula": "Al22Ga120Hf22H18N128O74", "method": "Quenched from the melt with the learned potential PET-MAD, and partly relaxed in r²SCAN with the channel's inner planes held. The barriers use this stack's line-up, HSE06 edges for the channel, and dielectric-dependent PBE0 edges for the vibrating glass. The channel is two mirrored halves, whose backs are capped with hydrogen and face each other across a gap.", "check_against_measurements": {"summary": "Barriers for holes were compared with 18 photoemission values from three groups, mostly of simple oxides on GaN. A change of insulator within one group's values was 0.63 eV off, against 1.03 eV for predicting no change, but among the metal oxides alone it was hardly better than predicting no change. Barriers for electrons failed the same check (1.6 eV off, no better than no change), and oxynitrides, the interface's own dipole and the other properties are unchecked.", "properties": {"barrier for holes": {"bar": "missed, with an error in a change of 0.63 eV, where 0.5 was allowed and predicting no change gives 1.03", "least_change_taken_as_resolved": "0.65 eV"}}, "failed": {"barrier for electrons": "an error in a change of 1.63 eV, against a bar of 0.50 and 1.60 for predicting no change"}}, "known_limit": "Against 12 measured cases on GaN and SiC, ten of this method's conduction edges were within about 0.8 eV, as often high as low. MgO's was about 3 eV too low, and that of an oxide of Al and Ti 1.5 eV too high. So a change in the barrier for electrons between insulators was no better than predicting none.", "caveats": ["By our own rule, a cell is partly crystallised if its cations' strongest Bragg peak is over half a perfect crystal's. Glassy ones have 0.15 to 0.4 of it, and some lie between.", "The hybrid's gaps of these glasses can miss those of real films by about 2 eV either way. Silica's is 9.9 eV against a measured 8.9 (Afanas'ev and Stesmans, 2000), and MgO's barriers on GaN are 2.3 eV for holes and 0.1 for electrons, against a measured 1.2 and 2.8 (Supardan and colleagues, 2019)."], "against_photoemission": "This very pair wasn't compared. In the check's Al₂O₃ on GaN, the insulator's conduction edge over the channel's valence edge is 0.13 eV above the median of 3 series of measurements (whose values span 0.8 eV), and the barrier for holes is within 0.1 eV of the median of 2 series of measurements (whose values span 0.8 eV). In the check's Al₀.₆₄Ti₀.₃₆O₁.₆₈ on GaN, the insulator's conduction edge over the channel's valence edge is 1.55 eV above one group's measured value, and the barrier for holes is 0.66 eV above one group's measured value. In the check's HfO₂ on GaN, the barrier for holes is 0.31 eV above the median of 2 series of measurements (whose values span 1.3 eV). Nitrogen moves the valence edge, and this design may miss by another amount.", "quench_ps": 13.8, "partly_crystallised": false, "strongest_bragg_peak_of_the_cations": 0.212, "barriers_ev": {"electrons": 2.494, "holes": 0.098}, "r2scan_gap_at_one_k_point_ev": 1.02, "largest_force_left_ev_angstrom": 0.119, "structure_from_learned_potential": {"lattice_angstrom": [[9.567, 5.524, 0.0], [-9.567, 5.524, 0.0], [0.0, 0.0, 45.967]], "sites_fractional": [["Ga", 0.9974, 0.4942, 0.6103], ["Ga", 0.1691, 0.8302, 0.6077], ["Ga", 0.0042, 0.998, 0.61], ["Ga", 0.1702, 0.3304, 0.6105], ["Ga", 0.3346, 0.6624, 0.608], ["Ga", 0.3354, 0.164, 0.6107], ["Ga", 0.498, 0.4967, 0.6095], ["Ga", 0.669, 0.8398, 0.6111], ["Ga", 0.4995, 0.9953, 0.6092], ["Ga", 0.6664, 0.329, 0.6111], ["Ga", 0.8253, 0.6666, 0.6081], ["Ga", 0.8393, 0.1657, 0.6101], ["N", 0.1652, 0.6606, 0.5963], ["N", 0.335, 0.0001, 0.5958], ["N", 0.1698, 0.164, 0.5965], ["N", 0.3323, 0.4943, 0.5954], ["N", 0.5018, 0.8316, 0.5953], ["N", 0.5009, 0.3297, 0.597], ["N", 0.66, 0.6684, 0.5959], ["N", 0.8378, 0.9987, 0.5969], ["N", 0.6692, 0.1635, 0.597], ["N", 0.8303, 0.4992, 0.5972], ["N", 0.9992, 0.8295, 0.596], ["N", 0.0041, 0.3309, 0.5962], ["Ga", 0.1662, 0.6654, 0.5535], ["Ga", 0.334, 0.0009, 0.5534], ["Ga", 0.1674, 0.1666, 0.5539], ["Ga", 0.3329, 0.4987, 0.5534], ["Ga", 0.5007, 0.8332, 0.5533], ["Ga", 0.5001, 0.3328, 0.554], ["Ga", 0.6652, 0.6675, 0.5535], ["Ga", 0.8338, 0.9999, 0.5539], ["Ga", 0.6669, 0.1662, 0.5541], ["Ga", 0.8326, 0.4996, 0.554], ["Ga", 0.9997, 0.8332, 0.5534], ["Ga", 0.001, 0.3331, 0.5538], ["N", 0.0, 0.5, 0.54], ["N", 0.1667, 0.8333, 0.54], ["N", 0.0, 0.0, 0.54], ["N", 0.1667, 0.3333, 0.54], ["N", 0.3333, 0.6667, 0.54], ["N", 0.3333, 0.1667, 0.54], ["N", 0.5, 0.5, 0.54], ["N", 0.6667, 0.8333, 0.54], ["N", 0.5, 0.0, 0.54], ["N", 0.6667, 0.3333, 0.54], ["N", 0.8333, 0.6667, 0.54], ["N", 0.8333, 0.1667, 0.54], ["Ga", 0.0, 0.5, 0.4974], ["Ga", 0.1667, 0.8333, 0.4974], ["Ga", 0.0, 0.0, 0.4974], ["Ga", 0.1667, 0.3333, 0.4974], ["Ga", 0.3333, 0.6667, 0.4974], ["Ga", 0.3333, 0.1667, 0.4974], ["Ga", 0.5, 0.5, 0.4974], ["Ga", 0.6667, 0.8333, 0.4974], ["Ga", 0.5, 0.0, 0.4974], ["Ga", 0.6667, 0.3333, 0.4974], ["Ga", 0.8333, 0.6667, 0.4974], ["Ga", 0.8333, 0.1667, 0.4974], ["N", 0.1667, 0.6667, 0.4835], ["N", 0.3333, 1.0, 0.4835], ["N", 0.1667, 0.1667, 0.4835], ["N", 0.3333, 0.5, 0.4835], ["N", 0.5, 0.8333, 0.4835], ["N", 0.5, 0.3333, 0.4835], ["N", 0.6667, 0.6667, 0.4835], ["N", 0.8333, 1.0, 0.4835], ["N", 0.6667, 0.1667, 0.4835], ["N", 0.8333, 0.5, 0.4835], ["N", 0.0, 0.8333, 0.4835], ["N", 1.0, 0.3333, 0.4835], ["Ga", 0.1667, 0.6667, 0.4409], ["Ga", 0.3333, 1.0, 0.4409], ["Ga", 0.1667, 0.1667, 0.4409], ["Ga", 0.3333, 0.5, 0.4409], ["Ga", 0.5, 0.8333, 0.4409], ["Ga", 0.5, 0.3333, 0.4409], ["Ga", 0.6667, 0.6667, 0.4409], ["Ga", 0.8333, 1.0, 0.4409], ["Ga", 0.6667, 0.1667, 0.4409], ["Ga", 0.8333, 0.5, 0.4409], ["Ga", 0.0, 0.8333, 0.4409], ["Ga", 1.0, 0.3333, 0.4409], ["N", 0.0, 0.5, 0.427], ["N", 0.1667, 0.8333, 0.427], ["N", 0.0, 0.0, 0.427], ["N", 0.1667, 0.3333, 0.427], ["N", 0.3333, 0.6667, 0.427], ["N", 0.3333, 0.1667, 0.427], ["N", 0.5, 0.5, 0.427], ["N", 0.6667, 0.8333, 0.427], ["N", 0.5, 0.0, 0.427], ["N", 0.6667, 0.3333, 0.427], ["N", 0.8333, 0.6667, 0.427], ["N", 0.8333, 0.1667, 0.427], ["Ga", 0.0, 0.5, 0.3844], ["Ga", 0.1667, 0.8333, 0.3844], ["Ga", 0.0, 0.0, 0.3844], ["Ga", 0.1667, 0.3333, 0.3844], ["Ga", 0.3333, 0.6667, 0.3844], ["Ga", 0.3333, 0.1667, 0.3844], ["Ga", 0.5, 0.5, 0.3844], ["Ga", 0.6667, 0.8333, 0.3844], ["Ga", 0.5, 0.0, 0.3844], ["Ga", 0.6667, 0.3333, 0.3844], ["Ga", 0.8333, 0.6667, 0.3844], ["Ga", 0.8333, 0.1667, 0.3844], ["N", 0.1667, 0.6667, 0.3705], ["N", 0.3333, 1.0, 0.3705], ["N", 0.1667, 0.1667, 0.3705], ["N", 0.3333, 0.5, 0.3705], ["N", 0.5, 0.8333, 0.3705], ["N", 0.5, 0.3333, 0.3705], ["N", 0.6667, 0.6667, 0.3705], ["N", 0.8333, 1.0, 0.3705], ["N", 0.6667, 0.1667, 0.3705], ["N", 0.8333, 0.5, 0.3705], ["N", 0.0, 0.8333, 0.3705], ["N", 1.0, 0.3333, 0.3705], ["H", 0.3333, 1.0, 0.3483], ["H", 0.1667, 0.1667, 0.3483], ["H", 0.3333, 0.5, 0.3483], ["H", 0.5, 0.8333, 0.3483], ["H", 0.6667, 0.6667, 0.3483], ["H", 0.6667, 0.1667, 0.3483], ["H", 0.8333, 0.5, 0.3483], ["H", 0.0, 0.8333, 0.3483], ["H", 1.0, 0.3333, 0.3483], ["Ga", 0.9945, 0.5003, 0.0022], ["Ga", 0.1691, 0.8329, 0.9965], ["Ga", 0.0012, 0.0101, 0.9987], ["Ga", 0.168, 0.3391, 0.0014], ["Ga", 0.3343, 0.6658, 0.0013], ["Ga", 0.333, 0.169, 0.9981], ["Ga", 0.5005, 0.5018, 0.9994], ["Ga", 0.6652, 0.8327, 0.0047], ["Ga", 0.5004, 0.0026, 0.0068], ["Ga", 0.6655, 0.3385, 0.9982], ["Ga", 0.8312, 0.6708, 0.9989], ["Ga", 0.8334, 0.1703, 0.9966], ["N", 0.1655, 0.6687, 0.0138], ["N", 0.3304, 0.9996, 0.0128], ["N", 0.1689, 0.1703, 0.0135], ["N", 0.3368, 0.5022, 0.0149], ["N", 0.4977, 0.835, 0.0154], ["N", 0.4985, 0.3336, 0.0138], ["N", 0.6657, 0.6655, 0.0151], ["N", 0.8327, 0.0052, 0.0144], ["N", 0.6679, 0.1709, 0.0131], ["N", 0.8294, 0.5036, 0.0143], ["N", 0.0039, 0.8393, 0.0107], ["N", 0.9951, 0.333, 0.0141], ["Ga", 0.1665, 0.6674, 0.0563], ["Ga", 0.3308, 0.9998, 0.0566], ["Ga", 0.1674, 0.1671, 0.056], ["Ga", 0.3345, 0.4999, 0.0568], ["Ga", 0.4994, 0.8323, 0.0581], ["Ga", 0.5001, 0.3334, 0.0559], ["Ga", 0.6666, 0.6649, 0.057], ["Ga", 0.8348, 0.0023, 0.0565], ["Ga", 0.6696, 0.1695, 0.0566], ["Ga", 0.8323, 0.5006, 0.0564], ["Ga", 0.0006, 0.8342, 0.055], ["Ga", 0.999, 0.3327, 0.0564], ["N", 0.0, 0.5, 0.0704], ["N", 0.1667, 0.8333, 0.0704], ["N", 0.0, 0.0, 0.0704], ["N", 0.1667, 0.3333, 0.0704], ["N", 0.3333, 0.6667, 0.0704], ["N", 0.3333, 0.1667, 0.0704], ["N", 0.5, 0.5, 0.0704], ["N", 0.6667, 0.8333, 0.0704], ["N", 0.5, 0.0, 0.0704], ["N", 0.6667, 0.3333, 0.0704], ["N", 0.8333, 0.6667, 0.0704], ["N", 0.8333, 0.1667, 0.0704], ["Ga", 0.0, 0.5, 0.113], ["Ga", 0.1667, 0.8333, 0.113], ["Ga", 0.0, 0.0, 0.113], ["Ga", 0.1667, 0.3333, 0.113], ["Ga", 0.3333, 0.6667, 0.113], ["Ga", 0.3333, 0.1667, 0.113], ["Ga", 0.5, 0.5, 0.113], ["Ga", 0.6667, 0.8333, 0.113], ["Ga", 0.5, 0.0, 0.113], ["Ga", 0.6667, 0.3333, 0.113], ["Ga", 0.8333, 0.6667, 0.113], ["Ga", 0.8333, 0.1667, 0.113], ["N", 0.1667, 0.6667, 0.1269], ["N", 0.3333, 1.0, 0.1269], ["N", 0.1667, 0.1667, 0.1269], ["N", 0.3333, 0.5, 0.1269], ["N", 0.5, 0.8333, 0.1269], ["N", 0.5, 0.3333, 0.1269], ["N", 0.6667, 0.6667, 0.1269], ["N", 0.8333, 1.0, 0.1269], ["N", 0.6667, 0.1667, 0.1269], ["N", 0.8333, 0.5, 0.1269], ["N", 0.0, 0.8333, 0.1269], ["N", 1.0, 0.3333, 0.1269], ["Ga", 0.1667, 0.6667, 0.1695], ["Ga", 0.3333, 1.0, 0.1695], ["Ga", 0.1667, 0.1667, 0.1695], ["Ga", 0.3333, 0.5, 0.1695], ["Ga", 0.5, 0.8333, 0.1695], ["Ga", 0.5, 0.3333, 0.1695], ["Ga", 0.6667, 0.6667, 0.1695], ["Ga", 0.8333, 1.0, 0.1695], ["Ga", 0.6667, 0.1667, 0.1695], ["Ga", 0.8333, 0.5, 0.1695], ["Ga", 0.0, 0.8333, 0.1695], ["Ga", 1.0, 0.3333, 0.1695], ["N", 0.0, 0.5, 0.1834], ["N", 0.1667, 0.8333, 0.1834], ["N", 0.0, 0.0, 0.1834], ["N", 0.1667, 0.3333, 0.1834], ["N", 0.3333, 0.6667, 0.1834], ["N", 0.3333, 0.1667, 0.1834], ["N", 0.5, 0.5, 0.1834], ["N", 0.6667, 0.8333, 0.1834], ["N", 0.5, 0.0, 0.1834], ["N", 0.6667, 0.3333, 0.1834], ["N", 0.8333, 0.6667, 0.1834], ["N", 0.8333, 0.1667, 0.1834], ["Ga", 0.0, 0.5, 0.226], ["Ga", 0.1667, 0.8333, 0.226], ["Ga", 0.0, 0.0, 0.226], ["Ga", 0.1667, 0.3333, 0.226], ["Ga", 0.3333, 0.6667, 0.226], ["Ga", 0.3333, 0.1667, 0.226], ["Ga", 0.5, 0.5, 0.226], ["Ga", 0.6667, 0.8333, 0.226], ["Ga", 0.5, 0.0, 0.226], ["Ga", 0.6667, 0.3333, 0.226], ["Ga", 0.8333, 0.6667, 0.226], ["Ga", 0.8333, 0.1667, 0.226], ["N", 0.1667, 0.6667, 0.2399], ["N", 0.3333, 1.0, 0.2399], ["N", 0.1667, 0.1667, 0.2399], ["N", 0.3333, 0.5, 0.2399], ["N", 0.5, 0.8333, 0.2399], ["N", 0.5, 0.3333, 0.2399], ["N", 0.6667, 0.6667, 0.2399], ["N", 0.8333, 1.0, 0.2399], ["N", 0.6667, 0.1667, 0.2399], ["N", 0.8333, 0.5, 0.2399], ["N", 0.0, 0.8333, 0.2399], ["N", 1.0, 0.3333, 0.2399], ["H", 0.3333, 1.0, 0.2621], ["H", 0.1667, 0.1667, 0.2621], ["H", 0.3333, 0.5, 0.2621], ["H", 0.5, 0.8333, 0.2621], ["H", 0.6667, 0.6667, 0.2621], ["H", 0.6667, 0.1667, 0.2621], ["H", 0.8333, 0.5, 0.2621], ["H", 0.0, 0.8333, 0.2621], ["H", 1.0, 0.3333, 0.2621], ["O", 0.1671, 0.8333, 0.6477], ["O", 0.51, 0.4929, 0.6497], ["N", 0.7789, 0.8917, 0.9141], ["O", 0.0338, 0.8086, 0.8508], ["O", 0.6278, 0.9962, 0.8714], ["Hf", 0.8292, 0.5198, 0.9337], ["Hf", 0.2849, 0.206, 0.8874], ["Al", 0.3681, 0.0648, 0.7671], ["O", 0.1829, 0.5119, 0.6927], ["O", 0.965, 0.8066, 0.7601], ["O", 0.4683, 0.3222, 0.9079], ["O", 0.2872, 0.0141, 0.8886], ["Al", 0.252, 0.6692, 0.829], ["Hf", 0.5598, 0.4865, 0.8743], ["N", 0.6043, 0.9011, 0.8115], ["O", 0.1982, 0.2883, 0.8037], ["O", 0.3455, 0.8646, 0.8413], ["Al", 0.0357, 0.5148, 0.6835], ["O", 0.1232, 0.1633, 0.9094], ["O", 0.2479, 0.8978, 0.7505], ["O", 0.092, 0.1286, 0.7555], ["O", 0.8775, 0.9765, 0.8471], ["Hf", 0.9915, 0.8044, 0.6705], ["O", 0.6664, 0.8288, 0.9651], ["O", 0.6396, 0.3409, 0.7262], ["O", 0.9616, 0.4509, 0.6488], ["O", 0.2063, 0.32, 0.6504], ["O", 0.3532, 0.1742, 0.9586], ["O", 0.5028, 0.6211, 0.9038], ["O", 0.787, 0.3407, 0.9089], ["Al", 0.0444, 0.2094, 0.7834], ["Hf", 0.3214, 0.5751, 0.885], ["Al", 0.9684, 0.652, 0.8323], ["O", 0.934, 0.5297, 0.7529], ["Al", 0.5141, 0.8888, 0.8455], ["O", 0.3926, 0.3703, 0.7014], ["O", 0.8682, 0.0037, 0.7042], ["Al", 0.2659, 0.2698, 0.7369], ["Hf", 0.2239, 0.9502, 0.8433], ["O", 0.7758, 0.2005, 0.7498], ["Hf", 0.327, 0.9681, 0.6764], ["O", 0.3136, 0.0548, 0.8038], ["Al", 0.7777, 0.0342, 0.6773], ["O", 0.1432, 0.4578, 0.9118], ["Hf", 0.5291, 0.6564, 0.8111], ["O", 0.8705, 0.0727, 0.7897], ["Al", 0.7978, 0.2854, 0.6686], ["O", 0.3391, 0.4085, 0.871], ["O", 0.9329, 0.231, 0.8909], ["Hf", 0.8272, 0.5544, 0.7181], ["Al", 0.4846, 0.8044, 0.6665], ["O", 0.2664, 0.4213, 0.7459], ["Hf", 0.3352, 0.494, 0.6785], ["O", 0.4651, 0.1296, 0.6999], ["Al", 0.5797, 0.3943, 0.7627], ["Hf", 0.1699, 0.6198, 0.9401], ["O", 0.3603, 0.653, 0.647], ["Hf", 0.0065, 0.9768, 0.725], ["O", 0.5149, 0.479, 0.7921], ["O", 0.8149, 0.6683, 0.9584], ["N", 0.5442, 0.3542, 0.8409], ["O", 0.3878, 0.8362, 0.6956], ["Al", 0.8022, 0.9804, 0.9488], ["O", 0.9852, 0.5207, 0.962], ["O", 0.2401, 0.1421, 0.8464], ["O", 0.706, 0.5687, 0.751], ["Hf", 0.5256, 0.3215, 0.6836], ["Al", 0.8044, 0.6914, 0.7779], ["O", 0.5675, 0.8306, 0.7486], ["Al", 0.6955, 0.2104, 0.937], ["O", 0.7082, 0.3518, 0.7873], ["O", 0.9805, 0.0517, 0.9605], ["O", 0.6666, 0.8844, 0.6528], ["N", 0.3943, 0.2426, 0.7613], ["O", 0.6581, 0.3011, 0.6515], ["Al", 0.8633, 0.3601, 0.7686], ["N", 0.8196, 0.159, 0.9536], ["O", 0.0167, 0.6579, 0.6924], ["Hf", 0.6614, 0.693, 0.9322], ["O", 0.0035, 0.593, 0.9076], ["Al", 0.1747, 0.159, 0.6672], ["O", 0.2237, 0.6494, 0.7529], ["O", 0.0332, 0.0062, 0.6504], ["O", 0.8679, 0.473, 0.8471], ["O", 0.8059, 0.714, 0.6468], ["O", 0.6189, 0.6406, 0.8458], ["Hf", 0.8103, 0.0233, 0.8815], ["Al", 0.7899, 0.9331, 0.8152], ["Hf", 0.0361, 0.2429, 0.9338], ["O", 0.6852, 0.5193, 0.6872], ["O", 0.4609, 0.9477, 0.648], ["O", 0.5188, 0.4976, 0.9591], ["O", 0.8253, 0.6077, 0.8085], ["Al", 0.4952, 0.3323, 0.9462], ["O", 0.202, 0.826, 0.9551], ["Al", 0.629, 0.1689, 0.7254], ["O", 0.3351, 0.6652, 0.9621], ["Hf", 0.0922, 0.7189, 0.7681], ["O", 0.0253, 0.3649, 0.7785], ["O", 0.3078, 0.7514, 0.9073], ["Hf", 0.3624, 0.2692, 0.8102], ["Hf", 0.6657, 0.003, 0.7715], ["O", 0.7187, 0.5736, 0.9058], ["O", 0.8681, 0.7653, 0.7053], ["O", 0.6959, 0.1246, 0.6927], ["Hf", 0.392, 0.8261, 0.7387], ["O", 0.8701, 0.3982, 0.6992], ["N", 0.511, 0.0356, 0.7542], ["Hf", 0.3415, 0.9366, 0.9225], ["O", 0.1516, 0.5455, 0.8576], ["O", 0.3333, 0.1543, 0.6537], ["Al", 0.2112, 0.4962, 0.7711], ["O", 0.5336, 0.0565, 0.932], ["Hf", 0.9648, 0.4298, 0.8821], ["Al", 0.7134, 0.4273, 0.8227], ["O", 0.1605, 0.3669, 0.9627], ["O", 0.4197, 0.6973, 0.8493], ["O", 0.5258, 0.6788, 0.687], ["N", 0.1194, 0.6948, 0.8091], ["O", 0.1562, 0.1677, 0.7046], ["O", 0.8514, 0.1719, 0.6505], ["N", 0.6652, 0.3414, 0.957], ["Al", 0.6514, 0.6419, 0.6704], ["O", 0.1463, 0.9439, 0.6971], ["O", 0.7316, 0.782, 0.7928], ["O", 0.3183, 0.5963, 0.801]]}, "structure_after_r2scan": {"lattice_angstrom": [[9.567, 5.524, 0.0], [-9.567, 5.524, 0.0], [0.0, 0.0, 45.967]], "sites_fractional": [["Ga", 0.9967, 0.4941, 0.6106], ["Ga", 0.1677, 0.8293, 0.608], ["Ga", 0.0029, 0.9972, 0.6104], ["Ga", 0.1697, 0.3306, 0.611], ["Ga", 0.3347, 0.6623, 0.6085], ["Ga", 0.3343, 0.1636, 0.6111], ["Ga", 0.4985, 0.4978, 0.6113], ["Ga", 0.6676, 0.8384, 0.6116], ["Ga", 0.4982, 0.9947, 0.6099], ["Ga", 0.6653, 0.3283, 0.6114], ["Ga", 0.8236, 0.6653, 0.6081], ["Ga", 0.8382, 0.1653, 0.6104], ["N", 0.165, 0.6604, 0.5964], ["N", 0.3338, 0.9996, 0.596], ["N", 0.1688, 0.1637, 0.5966], ["N", 0.3325, 0.4942, 0.5958], ["N", 0.5014, 0.8318, 0.5955], ["N", 0.5, 0.3302, 0.5974], ["N", 0.6587, 0.668, 0.596], ["N", 0.8366, 0.9981, 0.5971], ["N", 0.6682, 0.1627, 0.597], ["N", 0.8294, 0.4983, 0.597], ["N", 0.9983, 0.8292, 0.596], ["N", 0.0035, 0.3307, 0.5964], ["Ga", 0.1663, 0.6652, 0.5538], ["Ga", 0.334, 0.0009, 0.5537], ["Ga", 0.1673, 0.1667, 0.5541], ["Ga", 0.3333, 0.4987, 0.5538], ["Ga", 0.5008, 0.8334, 0.5536], ["Ga", 0.5, 0.333, 0.5545], ["Ga", 0.6645, 0.6671, 0.5538], ["Ga", 0.8335, 0.9995, 0.5542], ["Ga", 0.6669, 0.1662, 0.5543], ["Ga", 0.8326, 0.4995, 0.5542], ["Ga", 0.9997, 0.8332, 0.5536], ["Ga", 0.0011, 0.333, 0.5541], ["N", 0.0, 0.5, 0.54], ["N", 0.1667, 0.8333, 0.54], ["N", 0.0, 0.0, 0.54], ["N", 0.1667, 0.3333, 0.54], ["N", 0.3333, 0.6667, 0.54], ["N", 0.3333, 0.1667, 0.54], ["N", 0.5, 0.5, 0.54], ["N", 0.6667, 0.8333, 0.54], ["N", 0.5, 0.0, 0.54], ["N", 0.6667, 0.3333, 0.54], ["N", 0.8333, 0.6667, 0.54], ["N", 0.8333, 0.1667, 0.54], ["Ga", 0.0, 0.5, 0.4974], ["Ga", 0.1667, 0.8333, 0.4974], ["Ga", 0.0, 0.0, 0.4974], ["Ga", 0.1667, 0.3333, 0.4974], ["Ga", 0.3333, 0.6667, 0.4974], ["Ga", 0.3333, 0.1667, 0.4974], ["Ga", 0.5, 0.5, 0.4974], ["Ga", 0.6667, 0.8333, 0.4974], ["Ga", 0.5, 0.0, 0.4974], ["Ga", 0.6667, 0.3333, 0.4974], ["Ga", 0.8333, 0.6667, 0.4974], ["Ga", 0.8333, 0.1667, 0.4974], ["N", 0.1667, 0.6667, 0.4835], ["N", 0.3333, 1.0, 0.4835], ["N", 0.1667, 0.1667, 0.4835], ["N", 0.3333, 0.5, 0.4835], ["N", 0.5, 0.8333, 0.4835], ["N", 0.5, 0.3333, 0.4835], ["N", 0.6667, 0.6667, 0.4835], ["N", 0.8333, 1.0, 0.4835], ["N", 0.6667, 0.1667, 0.4835], ["N", 0.8333, 0.5, 0.4835], ["N", 0.0, 0.8333, 0.4835], ["N", 1.0, 0.3333, 0.4835], ["Ga", 0.1667, 0.6667, 0.4409], ["Ga", 0.3333, 1.0, 0.4409], ["Ga", 0.1667, 0.1667, 0.4409], ["Ga", 0.3333, 0.5, 0.4409], ["Ga", 0.5, 0.8333, 0.4409], ["Ga", 0.5, 0.3333, 0.4409], ["Ga", 0.6667, 0.6667, 0.4409], ["Ga", 0.8333, 1.0, 0.4409], ["Ga", 0.6667, 0.1667, 0.4409], ["Ga", 0.8333, 0.5, 0.4409], ["Ga", 0.0, 0.8333, 0.4409], ["Ga", 1.0, 0.3333, 0.4409], ["N", 0.0, 0.5, 0.427], ["N", 0.1667, 0.8333, 0.427], ["N", 0.0, 0.0, 0.427], ["N", 0.1667, 0.3333, 0.427], ["N", 0.3333, 0.6667, 0.427], ["N", 0.3333, 0.1667, 0.427], ["N", 0.5, 0.5, 0.427], ["N", 0.6667, 0.8333, 0.427], ["N", 0.5, 0.0, 0.427], ["N", 0.6667, 0.3333, 0.427], ["N", 0.8333, 0.6667, 0.427], ["N", 0.8333, 0.1667, 0.427], ["Ga", 0.0, 0.5, 0.3844], ["Ga", 0.1667, 0.8333, 0.3844], ["Ga", 0.0, 0.0, 0.3844], ["Ga", 0.1667, 0.3333, 0.3844], ["Ga", 0.3333, 0.6667, 0.3844], ["Ga", 0.3333, 0.1667, 0.3844], ["Ga", 0.5, 0.5, 0.3844], ["Ga", 0.6667, 0.8333, 0.3844], ["Ga", 0.5, 0.0, 0.3844], ["Ga", 0.6667, 0.3333, 0.3844], ["Ga", 0.8333, 0.6667, 0.3844], ["Ga", 0.8333, 0.1667, 0.3844], ["N", 0.1667, 0.6667, 0.3705], ["N", 0.3333, 1.0, 0.3705], ["N", 0.1667, 0.1667, 0.3705], ["N", 0.3333, 0.5, 0.3705], ["N", 0.5, 0.8333, 0.3705], ["N", 0.5, 0.3333, 0.3705], ["N", 0.6667, 0.6667, 0.3705], ["N", 0.8333, 1.0, 0.3705], ["N", 0.6667, 0.1667, 0.3705], ["N", 0.8333, 0.5, 0.3705], ["N", 0.0, 0.8333, 0.3705], ["N", 1.0, 0.3333, 0.3705], ["H", 0.3333, 1.0, 0.3483], ["H", 0.1667, 0.1667, 0.3483], ["H", 0.3333, 0.5, 0.3483], ["H", 0.5, 0.8333, 0.3483], ["H", 0.6667, 0.6667, 0.3483], ["H", 0.6667, 0.1667, 0.3483], ["H", 0.8333, 0.5, 0.3483], ["H", 0.0, 0.8333, 0.3483], ["H", 1.0, 0.3333, 0.3483], ["Ga", 0.9955, 0.5018, 0.0026], ["Ga", 0.1711, 0.8325, 0.9956], ["Ga", 0.0026, 0.0102, 0.9988], ["Ga", 0.1666, 0.3424, 0.0003], ["Ga", 0.3362, 0.6683, 0.0016], ["Ga", 0.3345, 0.1722, 0.9987], ["Ga", 0.5024, 0.5028, 0.9993], ["Ga", 0.6662, 0.8327, 0.0044], ["Ga", 0.5009, 0.0039, 0.0049], ["Ga", 0.6672, 0.3391, 0.9985], ["Ga", 0.8324, 0.6706, 0.9987], ["Ga", 0.8337, 0.1694, 0.9966], ["N", 0.1672, 0.6697, 0.0141], ["N", 0.3312, 0.0006, 0.0126], ["N", 0.1688, 0.174, 0.0132], ["N", 0.337, 0.5023, 0.0145], ["N", 0.5, 0.8376, 0.0153], ["N", 0.5012, 0.3359, 0.0143], ["N", 0.6673, 0.6662, 0.0152], ["N", 0.8339, 0.0049, 0.0145], ["N", 0.6685, 0.1707, 0.0131], ["N", 0.8307, 0.5047, 0.0146], ["N", 0.0056, 0.8396, 0.0106], ["N", 0.9949, 0.3335, 0.0143], ["Ga", 0.1666, 0.6677, 0.0563], ["Ga", 0.3312, 0.9998, 0.0561], ["Ga", 0.1671, 0.1679, 0.0558], ["Ga", 0.3342, 0.4995, 0.0565], ["Ga", 0.4997, 0.8332, 0.0577], ["Ga", 0.5004, 0.3339, 0.056], ["Ga", 0.6667, 0.665, 0.0569], ["Ga", 0.8346, 0.0022, 0.0564], ["Ga", 0.669, 0.1689, 0.0562], ["Ga", 0.8322, 0.5006, 0.0564], ["Ga", 0.0009, 0.8341, 0.0547], ["Ga", 0.9989, 0.3326, 0.0563], ["N", 0.0, 0.5, 0.0704], ["N", 0.1667, 0.8333, 0.0704], ["N", 0.0, 0.0, 0.0704], ["N", 0.1667, 0.3333, 0.0704], ["N", 0.3333, 0.6667, 0.0704], ["N", 0.3333, 0.1667, 0.0704], ["N", 0.5, 0.5, 0.0704], ["N", 0.6667, 0.8333, 0.0704], ["N", 0.5, 0.0, 0.0704], ["N", 0.6667, 0.3333, 0.0704], ["N", 0.8333, 0.6667, 0.0704], ["N", 0.8333, 0.1667, 0.0704], ["Ga", 0.0, 0.5, 0.113], ["Ga", 0.1667, 0.8333, 0.113], ["Ga", 0.0, 0.0, 0.113], ["Ga", 0.1667, 0.3333, 0.113], ["Ga", 0.3333, 0.6667, 0.113], ["Ga", 0.3333, 0.1667, 0.113], ["Ga", 0.5, 0.5, 0.113], ["Ga", 0.6667, 0.8333, 0.113], ["Ga", 0.5, 0.0, 0.113], ["Ga", 0.6667, 0.3333, 0.113], ["Ga", 0.8333, 0.6667, 0.113], ["Ga", 0.8333, 0.1667, 0.113], ["N", 0.1667, 0.6667, 0.1269], ["N", 0.3333, 1.0, 0.1269], ["N", 0.1667, 0.1667, 0.1269], ["N", 0.3333, 0.5, 0.1269], ["N", 0.5, 0.8333, 0.1269], ["N", 0.5, 0.3333, 0.1269], ["N", 0.6667, 0.6667, 0.1269], ["N", 0.8333, 1.0, 0.1269], ["N", 0.6667, 0.1667, 0.1269], ["N", 0.8333, 0.5, 0.1269], ["N", 0.0, 0.8333, 0.1269], ["N", 1.0, 0.3333, 0.1269], ["Ga", 0.1667, 0.6667, 0.1695], ["Ga", 0.3333, 1.0, 0.1695], ["Ga", 0.1667, 0.1667, 0.1695], ["Ga", 0.3333, 0.5, 0.1695], ["Ga", 0.5, 0.8333, 0.1695], ["Ga", 0.5, 0.3333, 0.1695], ["Ga", 0.6667, 0.6667, 0.1695], ["Ga", 0.8333, 1.0, 0.1695], ["Ga", 0.6667, 0.1667, 0.1695], ["Ga", 0.8333, 0.5, 0.1695], ["Ga", 0.0, 0.8333, 0.1695], ["Ga", 1.0, 0.3333, 0.1695], ["N", 0.0, 0.5, 0.1834], ["N", 0.1667, 0.8333, 0.1834], ["N", 0.0, 0.0, 0.1834], ["N", 0.1667, 0.3333, 0.1834], ["N", 0.3333, 0.6667, 0.1834], ["N", 0.3333, 0.1667, 0.1834], ["N", 0.5, 0.5, 0.1834], ["N", 0.6667, 0.8333, 0.1834], ["N", 0.5, 0.0, 0.1834], ["N", 0.6667, 0.3333, 0.1834], ["N", 0.8333, 0.6667, 0.1834], ["N", 0.8333, 0.1667, 0.1834], ["Ga", 0.0, 0.5, 0.226], ["Ga", 0.1667, 0.8333, 0.226], ["Ga", 0.0, 0.0, 0.226], ["Ga", 0.1667, 0.3333, 0.226], ["Ga", 0.3333, 0.6667, 0.226], ["Ga", 0.3333, 0.1667, 0.226], ["Ga", 0.5, 0.5, 0.226], ["Ga", 0.6667, 0.8333, 0.226], ["Ga", 0.5, 0.0, 0.226], ["Ga", 0.6667, 0.3333, 0.226], ["Ga", 0.8333, 0.6667, 0.226], ["Ga", 0.8333, 0.1667, 0.226], ["N", 0.1667, 0.6667, 0.2399], ["N", 0.3333, 1.0, 0.2399], ["N", 0.1667, 0.1667, 0.2399], ["N", 0.3333, 0.5, 0.2399], ["N", 0.5, 0.8333, 0.2399], ["N", 0.5, 0.3333, 0.2399], ["N", 0.6667, 0.6667, 0.2399], ["N", 0.8333, 1.0, 0.2399], ["N", 0.6667, 0.1667, 0.2399], ["N", 0.8333, 0.5, 0.2399], ["N", 0.0, 0.8333, 0.2399], ["N", 1.0, 0.3333, 0.2399], ["H", 0.3333, 1.0, 0.2621], ["H", 0.1667, 0.1667, 0.2621], ["H", 0.3333, 0.5, 0.2621], ["H", 0.5, 0.8333, 0.2621], ["H", 0.6667, 0.6667, 0.2621], ["H", 0.6667, 0.1667, 0.2621], ["H", 0.8333, 0.5, 0.2621], ["H", 0.0, 0.8333, 0.2621], ["H", 1.0, 0.3333, 0.2621], ["O", 0.1623, 0.8278, 0.6479], ["O", 0.5093, 0.4945, 0.6512], ["N", 0.7849, 0.8912, 0.9144], ["O", 0.0354, 0.7975, 0.8508], ["O", 0.6112, 0.9752, 0.8736], ["Hf", 0.8353, 0.5169, 0.9333], ["Hf", 0.2959, 0.1973, 0.8885], ["Al", 0.3645, 0.056, 0.7674], ["O", 0.1836, 0.5135, 0.692], ["O", 0.9556, 0.7925, 0.7569], ["O", 0.4793, 0.3195, 0.9083], ["O", 0.2924, 0.0012, 0.8895], ["Al", 0.2485, 0.6574, 0.828], ["Hf", 0.5656, 0.4806, 0.874], ["N", 0.6035, 0.8966, 0.8116], ["O", 0.1922, 0.2743, 0.8051], ["O", 0.3392, 0.8496, 0.8409], ["Al", 0.0332, 0.5134, 0.6839], ["O", 0.1409, 0.1645, 0.9117], ["O", 0.2452, 0.8899, 0.751], ["O", 0.0877, 0.1194, 0.7558], ["O", 0.8693, 0.9639, 0.8474], ["Hf", 0.9878, 0.7991, 0.6702], ["O", 0.6716, 0.825, 0.9651], ["O", 0.6365, 0.3335, 0.7264], ["O", 0.9588, 0.4524, 0.6489], ["O", 0.2049, 0.3198, 0.6508], ["O", 0.3536, 0.1876, 0.9599], ["O", 0.5059, 0.6151, 0.9035], ["O", 0.7879, 0.3338, 0.9092], ["Al", 0.0428, 0.2027, 0.7838], ["Hf", 0.3243, 0.5639, 0.8836], ["Al", 0.9684, 0.643, 0.8315], ["O", 0.9275, 0.5185, 0.7526], ["Al", 0.5089, 0.8776, 0.8452], ["O", 0.3894, 0.3663, 0.7022], ["O", 0.8644, 0.0039, 0.7048], ["Al", 0.2648, 0.2632, 0.7369], ["Hf", 0.2247, 0.9424, 0.8443], ["O", 0.7722, 0.1927, 0.7497], ["Hf", 0.3226, 0.9631, 0.6772], ["O", 0.3138, 0.0466, 0.8044], ["Al", 0.776, 0.0345, 0.6775], ["O", 0.145, 0.4407, 0.9097], ["Hf", 0.5273, 0.6472, 0.8105], ["O", 0.8687, 0.0673, 0.7901], ["Al", 0.7943, 0.2831, 0.6688], ["O", 0.3457, 0.3979, 0.8714], ["O", 0.9299, 0.2175, 0.8916], ["Hf", 0.8198, 0.5455, 0.7184], ["Al", 0.4851, 0.8046, 0.6671], ["O", 0.2593, 0.4108, 0.7462], ["Hf", 0.3394, 0.4958, 0.679], ["O", 0.4585, 0.1234, 0.7006], ["Al", 0.5753, 0.3842, 0.7631], ["Hf", 0.1709, 0.5892, 0.9408], ["O", 0.3636, 0.6546, 0.6473], ["Hf", 0.0016, 0.974, 0.725], ["O", 0.5118, 0.4679, 0.7928], ["O", 0.8174, 0.6636, 0.9584], ["N", 0.5452, 0.3432, 0.8417], ["O", 0.3866, 0.8344, 0.696], ["Al", 0.8035, 0.9785, 0.9489], ["O", 0.9887, 0.5247, 0.9628], ["O", 0.243, 0.134, 0.8477], ["O", 0.6981, 0.5593, 0.7511], ["Hf", 0.519, 0.3156, 0.6835], ["Al", 0.8004, 0.6831, 0.7773], ["O", 0.5607, 0.8189, 0.7491], ["Al", 0.6928, 0.2049, 0.9375], ["O", 0.7053, 0.3437, 0.7872], ["O", 0.983, 0.053, 0.9608], ["O", 0.6659, 0.8857, 0.653], ["N", 0.39, 0.2333, 0.7616], ["O", 0.6536, 0.2955, 0.6514], ["Al", 0.8597, 0.3509, 0.7685], ["N", 0.8185, 0.1548, 0.954], ["O", 0.0096, 0.6544, 0.6936], ["Hf", 0.6663, 0.6905, 0.9314], ["O", 0.0104, 0.5799, 0.9079], ["Al", 0.1722, 0.1585, 0.6672], ["O", 0.2175, 0.6399, 0.7519], ["O", 0.0313, 0.0044, 0.6507], ["O", 0.8669, 0.4659, 0.847], ["O", 0.8043, 0.7091, 0.6464], ["O", 0.6181, 0.6317, 0.845], ["Hf", 0.8004, 0.0119, 0.8812], ["Al", 0.7869, 0.9265, 0.815], ["Hf", 0.0369, 0.2355, 0.9324], ["O", 0.6804, 0.5076, 0.687], ["O", 0.4571, 0.9465, 0.6484], ["O", 0.5223, 0.4996, 0.9592], ["O", 0.8249, 0.6013, 0.8079], ["Al", 0.5003, 0.3349, 0.9464], ["O", 0.2079, 0.8229, 0.9552], ["Al", 0.6247, 0.1619, 0.7256], ["O", 0.3427, 0.6702, 0.9627], ["Hf", 0.087, 0.708, 0.767], ["O", 0.0221, 0.3572, 0.7789], ["O", 0.3084, 0.7271, 0.9078], ["Hf", 0.3595, 0.2589, 0.8109], ["Hf", 0.6631, 0.9938, 0.7712], ["O", 0.7263, 0.5732, 0.9055], ["O", 0.8388, 0.7526, 0.7015], ["O", 0.6919, 0.1216, 0.6927], ["Hf", 0.3884, 0.8182, 0.739], ["O", 0.8685, 0.3937, 0.6992], ["N", 0.5082, 0.0272, 0.7544], ["Hf", 0.3439, 0.9131, 0.9223], ["O", 0.1501, 0.5339, 0.8567], ["O", 0.329, 0.1513, 0.6539], ["Al", 0.2055, 0.4897, 0.7705], ["O", 0.5283, 0.0468, 0.9361], ["Hf", 0.9657, 0.4203, 0.8814], ["Al", 0.7118, 0.4201, 0.8223], ["O", 0.1465, 0.382, 0.9619], ["O", 0.4188, 0.6856, 0.848], ["O", 0.5278, 0.6809, 0.6883], ["N", 0.1142, 0.6778, 0.8076], ["O", 0.1538, 0.1613, 0.7048], ["O", 0.8508, 0.1722, 0.6507], ["N", 0.6686, 0.341, 0.9573], ["Al", 0.6684, 0.6532, 0.6753], ["O", 0.1364, 0.9337, 0.6979], ["O", 0.7308, 0.7759, 0.7926], ["O", 0.3165, 0.5879, 0.8]]}, "definitions": "The barrier for holes is the channel's valence edge less the insulator's, and that for electrons is the insulator's conduction edge less the channel's. By our own rule, the glass's valence edge passes over one filled level for every 20 anions, which in oxides usually puts it 0.2 to 0.7 eV under the highest, and with nitrogen can put it further. Its conduction edge passes over up to as many empty levels that are spread over fewer than ten atoms.", "run_times": ["r²SCAN and HSE06 on the channel's crystal (4 atoms): 11 s on 16 vCPUs (Intel Xeon).", "melt, quench and vibrations of the glass with PET-MAD, 6 runs (112 atoms): 1,191 to 1,265 s each on 4 vCPUs (Intel Xeon).", "r²SCAN relaxation of the glass in the DFT code, 6 runs (112 atoms): 150 to 450 s each on 16 vCPUs (AMD EPYC).", "levels of the glass in the DFT code, once with HSE06 and twice with dielectric-dependent PBE0, 6 runs (112 atoms): 351 to 1,227 s each on 16 vCPUs (AMD EPYC, Intel Xeon).", "melt and quench of the insulator on the channel with PET-MAD, 10 runs (294 atoms): 989 to 1,937 s each on 16 vCPUs (AMD EPYC, Intel Xeon).", "r²SCAN relaxation of the stack in the DFT code, 10 runs (384 atoms): 434 to 1,218 s each on 16 vCPUs (AMD EPYC, Intel Xeon)."]}